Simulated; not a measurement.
{"material": "amorphous La₀.₆Zr₀.₄O₁.₇ on AlGaAs₂", "family": "amorphous insulators on silicon, germanium and other cubic channels", "design": {"channel": "AlGaAs2", "host": "La", "guest": "Zr", "share": 0.4, "nitrogen": 0}, "what": "one periodic stack of amorphous La₀.₆Zr₀.₄O₁.₇ and AlGaAs₂(001), with two interfaces", "formula": "Al24Ga24La26Zr17As40O85", "method": "A stack is periodic, with two abrupt interfaces on AlGaAs₂(001), and has no native oxide, interlayer, hydrogen or fixed charge. Both of the channel's faces end in Al and Ga. The insulator has just enough extra anions to take the electrons of the faces' cut bonds. The channel is an unstrained, ordered cell of eight atoms, and not a random alloy. The insulator was melted and quenched between the faces by the learned potential PET-MAD, with every mass set to 25 u, under restraints that keep the channel whole, its back bonds free of anions, the anions apart and the film unpolarised. Then r²SCAN relaxed it for up to about eight steps at one k-point, with the channel's inner planes held, and lined up the two sides by the potentials at their atoms. The insulator's edges are medians over 6 cells of the glass alone, which PET-MAD quenched and r²SCAN relaxed. They are from PBE0 with 1/ε∞ of exact exchange, in one snapshot of PET-MAD's zero-point and 300 K vibrations. The channel's edges are HSE06's at r²SCAN's lattice, with the valence edge raised as spin–orbit coupling raises r²SCAN's. The code is our DFT code, but for the channel's lattice and spin–orbit shift and the glass's ε∞, which are VASP's.", "check_against_measurements": {"summary": "This method failed its check, against internal photoemission from one group on 12 channels and photoemission from seven groups on silicon. Between channels, a change in the insulator's conduction edge over the channel's valence edge was 0.68 eV off (root mean square), where 0.5 was allowed and predicting no change gives 0.70. A change of insulator was 0.69 eV off for electrons, against 0.64, and 0.87 for holes, against 0.92. Without silica, both were about twice as far off as predicting no change. Against internal photoemission, the conduction edges of insulators other than silica lay 0.5 eV too low on silicon, on average, and 0.5 eV too high on germanium. Barriers for holes were 0.7 eV too high on average, and Al₂O₃'s and HfO₂'s on silicon 0.9 to 2.3 eV too high. Nine of the alloy channels weren't compared, SiGe among them. The channel's gap, which the barrier for electrons subtracts, is unchecked, as are the density, the permittivity and the bonds.", "properties": {}}, "caveats": ["The potential feels no long-range field, and it sets where the ions near the interface end up, and so the interface's dipole. Melting eight pairs again in r²SCAN moved their mean barriers by up to 0.7 eV, and the standard errors leave that out.", "A stack has a gap if r²SCAN gives it over 0.3 eV at its one k-point. The others are averaged in, and the mean is unsound if they are the majority.", "By our own rule, a cell is partly crystallised if its cations' strongest Bragg peak is over half a perfect crystal's. Glassy ones have 0.15 to 0.4 of it, and some lie between.", "The hybrid's gaps of these glasses can miss those of real films by about 2 eV either way. Silica's is 9.9 eV against a measured 8.9 (Afanas'ev and Stesmans, 2000)."], "this_stack": {"electron_barrier_ev": 1.326, "hole_barrier_ev": 2.484, "r2scan_gap_at_one_k_point_ev": 2.174}, "mean_of_all_stacks": {"electron_barrier_ev": 1.336, "hole_barrier_ev": 2.476, "percent_with_a_gap": 100.0}, "partly_crystallised": false, "strongest_bragg_peak_of_the_cations": 0.262, "mean_atom_of_the_channel_faces": {"bonds_to_insulator_anions": 1.938, "bonds_to_insulator_cations": 0.0, "bonds_along_the_face": 0.0, "share_with_under_four_bonds": 0.062}, "largest_force_left_ev_angstrom": 0.033, "quench_ps": 13.8, "structure_from_learned_potential": {"lattice_angstrom": [[11.347, 0.0, 0.0], [0.0, 11.347, 0.0], [0.0, 0.0, 31.745]], "sites_fractional": [["Al", 0.0405, 0.0171, 0.4438], ["Ga", 0.2464, 0.2312, 0.4409], ["Al", 0.0355, 0.5143, 0.4559], ["Ga", 0.2225, 0.741, 0.4404], ["Al", 0.5446, 0.0098, 0.452], ["Ga", 0.7325, 0.2295, 0.449], ["Al", 0.5046, 0.5085, 0.4535], ["Ga", 0.7271, 0.7254, 0.4428], ["As", 0.1275, 0.3773, 0.4049], ["As", 0.3926, 0.1145, 0.4033], ["As", 0.1238, 0.8771, 0.3947], ["As", 0.3761, 0.6242, 0.4045], ["As", 0.6138, 0.3679, 0.4063], ["As", 0.8831, 0.1293, 0.405], ["As", 0.6258, 0.8709, 0.4007], ["As", 0.8779, 0.609, 0.4068], ["Al", 0.001, 0.2535, 0.3583], ["Ga", 0.258, 0.0016, 0.3564], ["Al", 0.9932, 0.7442, 0.3578], ["Ga", 0.2513, 0.5001, 0.3582], ["Al", 0.4987, 0.2487, 0.3574], ["Ga", 0.7563, 0.0031, 0.3584], ["Al", 0.4965, 0.7478, 0.3571], ["Ga", 0.7465, 0.4934, 0.3599], ["As", 0.1246, 0.125, 0.3128], ["As", 0.3754, 0.375, 0.3128], ["As", 0.1246, 0.625, 0.3128], ["As", 0.3754, 0.875, 0.3128], ["As", 0.6246, 0.125, 0.3128], ["As", 0.8754, 0.375, 0.3128], ["As", 0.6246, 0.625, 0.3128], ["As", 0.8754, 0.875, 0.3128], ["Al", 0.0, 0.0, 0.2681], ["Ga", 0.25, 0.25, 0.2681], ["Al", 0.0, 0.5, 0.2681], ["Ga", 0.25, 0.75, 0.2681], ["Al", 0.5, 0.0, 0.2681], ["Ga", 0.75, 0.25, 0.2681], ["Al", 0.5, 0.5, 0.2681], ["Ga", 0.75, 0.75, 0.2681], ["As", 0.1246, 0.375, 0.2234], ["As", 0.3754, 0.125, 0.2234], ["As", 0.1246, 0.875, 0.2234], ["As", 0.3754, 0.625, 0.2234], ["As", 0.6246, 0.375, 0.2234], ["As", 0.8754, 0.125, 0.2234], ["As", 0.6246, 0.875, 0.2234], ["As", 0.8754, 0.625, 0.2234], ["Al", 0.0, 0.25, 0.1787], ["Ga", 0.25, 0.0, 0.1787], ["Al", 0.0, 0.75, 0.1787], ["Ga", 0.25, 0.5, 0.1787], ["Al", 0.5, 0.25, 0.1787], ["Ga", 0.75, 0.0, 0.1787], ["Al", 0.5, 0.75, 0.1787], ["Ga", 0.75, 0.5, 0.1787], ["As", 0.1246, 0.125, 0.134], ["As", 0.3754, 0.375, 0.134], ["As", 0.1246, 0.625, 0.134], ["As", 0.3754, 0.875, 0.134], ["As", 0.6246, 0.125, 0.134], ["As", 0.8754, 0.375, 0.134], ["As", 0.6246, 0.625, 0.134], ["As", 0.8754, 0.875, 0.134], ["Al", 0.9975, 0.0013, 0.0869], ["Ga", 0.25, 0.2491, 0.0891], ["Al", 0.0009, 0.5028, 0.09], ["Ga", 0.2482, 0.7525, 0.0899], ["Al", 0.5028, 0.9967, 0.0882], ["Ga", 0.7502, 0.2456, 0.0871], ["Al", 0.4963, 0.5027, 0.0885], ["Ga", 0.7448, 0.757, 0.0877], ["As", 0.1276, 0.3778, 0.0456], ["As", 0.3713, 0.1164, 0.0433], ["As", 0.1151, 0.8624, 0.0439], ["As", 0.3836, 0.6421, 0.0448], ["As", 0.597, 0.3609, 0.0403], ["As", 0.8867, 0.1372, 0.0389], ["As", 0.6213, 0.8775, 0.0384], ["As", 0.8809, 0.6368, 0.0438], ["Al", 0.9812, 0.3076, 0.9942], ["Ga", 0.2438, 0.9854, 0.0011], ["Al", 0.0403, 0.711, 0.992], ["Ga", 0.2502, 0.5174, 0.0074], ["Al", 0.5073, 0.1826, 0.9891], ["Ga", 0.7489, 0.0157, 0.9982], ["Al", 0.4586, 0.7884, 0.991], ["Ga", 0.7644, 0.4743, 0.0227], ["La", 0.7122, 0.0942, 0.8981], ["La", 0.2016, 0.591, 0.6278], ["O", 0.3953, 0.5148, 0.663], ["O", 0.4294, 0.4946, 0.5016], ["O", 0.2853, 0.1655, 0.7237], ["O", 0.2615, 0.8122, 0.4913], ["O", 0.214, 0.5272, 0.8211], ["O", 0.4276, 0.4202, 0.775], ["O", 0.6915, 0.8625, 0.8906], ["O", 0.1748, 0.2681, 0.5593], ["La", 0.0104, 0.0023, 0.6049], ["La", 0.2799, 0.0151, 0.7972], ["O", 0.1989, 0.9809, 0.6461], ["Zr", 0.4693, 0.403, 0.9266], ["O", 0.9768, 0.9219, 0.4797], ["O", 0.0648, 0.1002, 0.7808], ["Zr", 0.6318, 0.6915, 0.9032], ["O", 0.0851, 0.189, 0.6687], ["O", 0.8157, 0.0811, 0.6483], ["O", 0.7904, 0.8534, 0.7616], ["O", 0.8611, 0.2408, 0.8776], ["La", 0.5862, 0.4239, 0.8319], ["O", 0.9228, 0.2591, 0.7257], ["O", 0.4743, 0.9652, 0.7703], ["O", 0.1321, 0.7708, 0.6047], ["O", 0.6641, 0.5275, 0.615], ["O", 0.6105, 0.5009, 0.9119], ["Zr", 0.4552, 0.5364, 0.7214], ["O", 0.3451, 0.8791, 0.9729], ["O", 0.1608, 0.0406, 0.9554], ["O", 0.1117, 0.6424, 0.4659], ["La", 0.6038, 0.026, 0.6179], ["O", 0.9826, 0.4577, 0.5036], ["O", 0.6121, 0.6936, 0.5555], ["O", 0.2697, 0.0672, 0.8749], ["O", 0.389, 0.2103, 0.8153], ["O", 0.3343, 0.4609, 0.9601], ["La", 0.5254, 0.6812, 0.6262], ["O", 0.8253, 0.9746, 0.9473], ["O", 0.4714, 0.8862, 0.6432], ["O", 0.7045, 0.8133, 0.6297], ["Zr", 0.9054, 0.2218, 0.6599], ["O", 0.1635, 0.353, 0.7624], ["O", 0.9131, 0.8824, 0.558], ["O", 0.5774, 0.3988, 0.7093], ["O", 0.4928, 0.1762, 0.6676], ["Zr", 0.7941, 0.2384, 0.5551], ["O", 0.6846, 0.2948, 0.7815], ["O", 0.8354, 0.5931, 0.6823], ["La", 0.2968, 0.0545, 0.5162], ["O", 0.4323, 0.2279, 0.943], ["O", 0.0237, 0.4673, 0.6195], ["O", 0.7669, 0.5028, 0.8414], ["La", 0.2965, 0.1709, 0.6401], ["O", 0.1907, 0.499, 0.5564], ["O", 0.5573, 0.6879, 0.8434], ["Zr", 0.1128, 0.2056, 0.7329], ["O", 0.8831, 0.1146, 0.5247], ["Zr", 0.2713, 0.3624, 0.8155], ["La", 0.784, 0.4314, 0.7287], ["La", 0.6489, 0.8865, 0.8158], ["O", 0.5236, 0.7211, 0.9487], ["O", 0.7763, 0.7777, 0.4962], ["La", 0.836, 0.4341, 0.9111], ["O", 0.843, 0.407, 0.568], ["O", 0.9281, 0.4935, 0.7751], ["O", 0.3256, 0.2613, 0.4916], ["La", 0.0804, 0.1513, 0.9033], ["O", 0.7474, 0.3174, 0.4985], ["O", 0.381, 0.042, 0.5883], ["Zr", 0.9105, 0.6032, 0.8273], ["Zr", 0.8754, 0.833, 0.9094], ["O", 0.5305, 0.0352, 0.8646], ["O", 0.0163, 0.7823, 0.9446], ["O", 0.2961, 0.7621, 0.6605], ["O", 0.1727, 0.9522, 0.5585], ["O", 0.79, 0.0413, 0.8246], ["O", 0.2417, 0.8525, 0.8327], ["La", 0.4574, 0.7425, 0.5095], ["La", 0.201, 0.8662, 0.9087], ["O", 0.396, 0.3355, 0.5914], ["O", 0.577, 0.2754, 0.8822], ["Zr", 0.3198, 0.3822, 0.5388], ["La", 0.3459, 0.6818, 0.8301], ["La", 0.5667, 0.3553, 0.6346], ["O", 0.2125, 0.8898, 0.7357], ["O", 0.4681, 0.9477, 0.4931], ["La", 0.1195, 0.5666, 0.7528], ["O", 0.8518, 0.391, 0.9848], ["O", 0.9881, 0.5313, 0.8762], ["La", 0.7745, 0.5283, 0.5151], ["O", 0.9498, 0.2276, 0.5951], ["O", 0.7952, 0.361, 0.6567], ["Zr", 0.3018, 0.8795, 0.6065], ["O", 0.3719, 0.7338, 0.5761], ["O", 0.5589, 0.6745, 0.7059], ["O", 0.3414, 0.651, 0.7493], ["O", 0.2625, 0.6739, 0.8944], ["La", 0.4168, 0.838, 0.7164], ["O", 0.3871, 0.4206, 0.872], ["O", 0.8642, 0.639, 0.5735], ["O", 0.7998, 0.6654, 0.9218], ["Zr", 0.4221, 0.1586, 0.8769], ["La", 0.8094, 0.7937, 0.695], ["Zr", 0.0436, 0.3842, 0.5636], ["La", 0.8652, 0.2166, 0.8054], ["Zr", 0.1357, 0.8326, 0.6833], ["O", 0.1506, 0.1091, 0.4624], ["La", 0.0815, 0.7758, 0.5295], ["O", 0.6504, 0.2122, 0.5873], ["O", 0.1306, 0.5939, 0.9775], ["O", 0.617, 0.6126, 0.4656], ["Zr", 0.7566, 0.7867, 0.5702], ["Zr", 0.8414, 0.5217, 0.6242], ["O", 0.0031, 0.9393, 0.8776], ["La", 0.4943, 0.2229, 0.7443], ["O", 0.6943, 0.9531, 0.5533], ["O", 0.0377, 0.3169, 0.9432], ["O", 0.6342, 0.1141, 0.9711], ["O", 0.8564, 0.768, 0.8447], ["La", 0.9705, 0.8976, 0.8042], ["O", 0.1736, 0.3025, 0.862], ["O", 0.6756, 0.0797, 0.4692], ["O", 0.0962, 0.6591, 0.689], ["La", 0.1735, 0.4973, 0.9065], ["O", 0.0273, 0.7061, 0.791], ["O", 0.9729, 0.8906, 0.6699], ["Zr", 0.8156, 0.9675, 0.5042]]}, "structure_after_r2scan": {"lattice_angstrom": [[11.347, 0.0, 0.0], [0.0, 11.347, 0.0], [0.0, 0.0, 31.745]], "sites_fractional": [["Al", 0.0355, 0.0169, 0.4435], ["Ga", 0.2418, 0.2305, 0.4422], ["Al", 0.0346, 0.5164, 0.4569], ["Ga", 0.2198, 0.7443, 0.4416], ["Al", 0.5445, 0.0081, 0.4515], ["Ga", 0.7299, 0.2323, 0.4496], ["Al", 0.5031, 0.5097, 0.4532], ["Ga", 0.7251, 0.7278, 0.4441], ["As", 0.1276, 0.3787, 0.4056], ["As", 0.3904, 0.1158, 0.4043], ["As", 0.1219, 0.8774, 0.3949], ["As", 0.3743, 0.6273, 0.4051], ["As", 0.6123, 0.3691, 0.4062], ["As", 0.8806, 0.1326, 0.4052], ["As", 0.6273, 0.8716, 0.4003], ["As", 0.8766, 0.6108, 0.4079], ["Al", 0.0018, 0.2544, 0.3585], ["Ga", 0.2576, 0.0014, 0.3567], ["Al", 0.9924, 0.7436, 0.358], ["Ga", 0.2518, 0.5008, 0.3585], ["Al", 0.4977, 0.248, 0.3576], ["Ga", 0.7571, 0.0042, 0.3583], ["Al", 0.4967, 0.7483, 0.3574], ["Ga", 0.7467, 0.4941, 0.3602], ["As", 0.1246, 0.125, 0.3128], ["As", 0.3754, 0.375, 0.3128], ["As", 0.1246, 0.625, 0.3128], ["As", 0.3754, 0.875, 0.3128], ["As", 0.6246, 0.125, 0.3128], ["As", 0.8754, 0.375, 0.3128], ["As", 0.6246, 0.625, 0.3128], ["As", 0.8754, 0.875, 0.3128], ["Al", 0.0, 0.0, 0.2681], ["Ga", 0.25, 0.25, 0.2681], ["Al", 0.0, 0.5, 0.2681], ["Ga", 0.25, 0.75, 0.2681], ["Al", 0.5, 0.0, 0.2681], ["Ga", 0.75, 0.25, 0.2681], ["Al", 0.5, 0.5, 0.2681], ["Ga", 0.75, 0.75, 0.2681], ["As", 0.1246, 0.375, 0.2234], ["As", 0.3754, 0.125, 0.2234], ["As", 0.1246, 0.875, 0.2234], ["As", 0.3754, 0.625, 0.2234], ["As", 0.6246, 0.375, 0.2234], ["As", 0.8754, 0.125, 0.2234], ["As", 0.6246, 0.875, 0.2234], ["As", 0.8754, 0.625, 0.2234], ["Al", 0.0, 0.25, 0.1787], ["Ga", 0.25, 0.0, 0.1787], ["Al", 0.0, 0.75, 0.1787], ["Ga", 0.25, 0.5, 0.1787], ["Al", 0.5, 0.25, 0.1787], ["Ga", 0.75, 0.0, 0.1787], ["Al", 0.5, 0.75, 0.1787], ["Ga", 0.75, 0.5, 0.1787], ["As", 0.1246, 0.125, 0.134], ["As", 0.3754, 0.375, 0.134], ["As", 0.1246, 0.625, 0.134], ["As", 0.3754, 0.875, 0.134], ["As", 0.6246, 0.125, 0.134], ["As", 0.8754, 0.375, 0.134], ["As", 0.6246, 0.625, 0.134], ["As", 0.8754, 0.875, 0.134], ["Al", 0.9971, 0.002, 0.0869], ["Ga", 0.2501, 0.249, 0.0893], ["Al", 0.0008, 0.5029, 0.0897], ["Ga", 0.2472, 0.7536, 0.0901], ["Al", 0.5019, 0.9975, 0.0879], ["Ga", 0.75, 0.2463, 0.0871], ["Al", 0.4954, 0.5031, 0.0882], ["Ga", 0.7443, 0.7572, 0.0879], ["As", 0.1285, 0.3782, 0.0461], ["As", 0.3698, 0.1182, 0.0438], ["As", 0.1138, 0.8631, 0.0444], ["As", 0.3824, 0.6436, 0.0453], ["As", 0.5964, 0.3597, 0.0407], ["As", 0.8877, 0.14, 0.0394], ["As", 0.6215, 0.8774, 0.0388], ["As", 0.8806, 0.6382, 0.0441], ["Al", 0.9818, 0.3114, 0.995], ["Ga", 0.2422, 0.9881, 0.0017], ["Al", 0.0389, 0.7126, 0.9922], ["Ga", 0.2491, 0.5189, 0.0074], ["Al", 0.5068, 0.1879, 0.9903], ["Ga", 0.7487, 0.0182, 0.9994], ["Al", 0.4568, 0.7893, 0.9917], ["Ga", 0.7611, 0.4776, 0.0228], ["La", 0.7097, 0.0974, 0.8999], ["La", 0.1972, 0.5975, 0.6288], ["O", 0.3878, 0.5237, 0.664], ["O", 0.4253, 0.4937, 0.5011], ["O", 0.2787, 0.1721, 0.7309], ["O", 0.2574, 0.8191, 0.4923], ["O", 0.2103, 0.5279, 0.8236], ["O", 0.4209, 0.4294, 0.7767], ["O", 0.6898, 0.8688, 0.8932], ["O", 0.1729, 0.2706, 0.5689], ["La", 0.0089, 0.0117, 0.604], ["La", 0.2761, 0.0242, 0.798], ["O", 0.1942, 0.9884, 0.646], ["Zr", 0.4694, 0.4073, 0.9269], ["O", 0.9722, 0.9226, 0.4798], ["O", 0.0587, 0.1075, 0.7829], ["Zr", 0.633, 0.6954, 0.9044], ["O", 0.0761, 0.195, 0.6705], ["O", 0.7906, 0.0868, 0.6557], ["O", 0.7874, 0.8595, 0.7623], ["O", 0.8589, 0.2422, 0.8797], ["La", 0.5819, 0.421, 0.8314], ["O", 0.9137, 0.2648, 0.7279], ["O", 0.4718, 0.9905, 0.7657], ["O", 0.1268, 0.7754, 0.6058], ["O", 0.6594, 0.532, 0.6147], ["O", 0.613, 0.5043, 0.9142], ["Zr", 0.4494, 0.5422, 0.7223], ["O", 0.3437, 0.8809, 0.9744], ["O", 0.1586, 0.0441, 0.9566], ["O", 0.1122, 0.6434, 0.4675], ["La", 0.5971, 0.0327, 0.6185], ["O", 0.9811, 0.4597, 0.5045], ["O", 0.6051, 0.7026, 0.5567], ["O", 0.2686, 0.0714, 0.8763], ["O", 0.3903, 0.2168, 0.8169], ["O", 0.3336, 0.4631, 0.9608], ["La", 0.5224, 0.6879, 0.6275], ["O", 0.8272, 0.9791, 0.9489], ["O", 0.4647, 0.8927, 0.645], ["O", 0.6984, 0.8215, 0.6291], ["Zr", 0.8927, 0.2216, 0.6632], ["O", 0.153, 0.3635, 0.7627], ["O", 0.9103, 0.8878, 0.5587], ["O", 0.5725, 0.4073, 0.7104], ["O", 0.4795, 0.183, 0.6669], ["Zr", 0.7892, 0.2414, 0.5553], ["O", 0.6796, 0.2949, 0.782], ["O", 0.8256, 0.6036, 0.6813], ["La", 0.2962, 0.043, 0.5136], ["O", 0.4316, 0.2314, 0.9443], ["O", 0.0195, 0.4735, 0.6202], ["O", 0.7643, 0.5013, 0.8416], ["La", 0.2867, 0.1817, 0.6343], ["O", 0.1855, 0.5005, 0.5568], ["O", 0.56, 0.6945, 0.8446], ["Zr", 0.1063, 0.2121, 0.7342], ["O", 0.8822, 0.1211, 0.5239], ["Zr", 0.2669, 0.3656, 0.8142], ["La", 0.7785, 0.4398, 0.7295], ["La", 0.6466, 0.891, 0.8178], ["O", 0.5227, 0.7223, 0.9498], ["O", 0.7726, 0.7821, 0.4974], ["La", 0.8324, 0.4352, 0.9114], ["O", 0.8417, 0.4088, 0.5689], ["O", 0.9204, 0.5145, 0.7739], ["O", 0.3123, 0.2586, 0.4947], ["La", 0.0786, 0.1547, 0.9038], ["O", 0.7406, 0.3215, 0.499], ["O", 0.3765, 0.0448, 0.587], ["Zr", 0.905, 0.6099, 0.8289], ["Zr", 0.8755, 0.8388, 0.9102], ["O", 0.5293, 0.0389, 0.8654], ["O", 0.0161, 0.7879, 0.9458], ["O", 0.2893, 0.7701, 0.662], ["O", 0.1682, 0.9548, 0.559], ["O", 0.7879, 0.0429, 0.8275], ["O", 0.268, 0.8576, 0.8342], ["La", 0.4516, 0.7369, 0.5105], ["La", 0.2039, 0.8694, 0.9085], ["O", 0.3951, 0.3441, 0.5916], ["O", 0.5764, 0.2788, 0.8845], ["Zr", 0.3159, 0.3849, 0.5393], ["La", 0.349, 0.6786, 0.8322], ["La", 0.5627, 0.3603, 0.6361], ["O", 0.2012, 0.8947, 0.7369], ["O", 0.4706, 0.9417, 0.4924], ["La", 0.1173, 0.5798, 0.7553], ["O", 0.8512, 0.3923, 0.9866], ["O", 0.9832, 0.5343, 0.8772], ["La", 0.7752, 0.5302, 0.5151], ["O", 0.9369, 0.2243, 0.5981], ["O", 0.7929, 0.3682, 0.6583], ["Zr", 0.298, 0.8848, 0.6075], ["O", 0.3657, 0.737, 0.5777], ["O", 0.5523, 0.6815, 0.7079], ["O", 0.337, 0.6579, 0.7516], ["O", 0.2575, 0.6775, 0.8959], ["La", 0.4096, 0.8441, 0.718], ["O", 0.387, 0.4277, 0.8728], ["O", 0.859, 0.6445, 0.5736], ["O", 0.8008, 0.6718, 0.9233], ["Zr", 0.4204, 0.1621, 0.8779], ["La", 0.8025, 0.8057, 0.6944], ["Zr", 0.0398, 0.3871, 0.566], ["La", 0.8584, 0.2202, 0.8066], ["Zr", 0.1286, 0.8404, 0.6836], ["O", 0.1462, 0.1076, 0.4622], ["La", 0.0748, 0.7778, 0.5309], ["O", 0.647, 0.2189, 0.5884], ["O", 0.1266, 0.5936, 0.9791], ["O", 0.615, 0.6134, 0.4668], ["Zr", 0.7519, 0.7933, 0.5697], ["Zr", 0.8355, 0.5275, 0.6249], ["O", 0.0045, 0.9405, 0.8774], ["La", 0.4882, 0.2149, 0.7435], ["O", 0.6949, 0.9628, 0.5539], ["O", 0.0387, 0.3201, 0.9443], ["O", 0.6331, 0.1162, 0.9739], ["O", 0.8459, 0.7737, 0.8453], ["La", 0.9639, 0.9038, 0.8041], ["O", 0.1748, 0.3038, 0.8623], ["O", 0.6735, 0.0816, 0.4692], ["O", 0.0888, 0.668, 0.6903], ["La", 0.1717, 0.4979, 0.9061], ["O", 0.032, 0.7139, 0.7977], ["O", 0.9672, 0.9022, 0.6698], ["Zr", 0.8127, 0.9742, 0.504]]}, "definitions": "The barrier for holes is the channel's valence edge less the insulator's, and that for electrons is the insulator's conduction edge less the channel's. By our own rule, the glass's valence edge passes over one filled level for every 20 anions, which in oxides usually puts it 0.2 to 0.7 eV under the highest, and with nitrogen can put it further. Its conduction edge passes over up to as many empty levels that are spread over fewer than ten atoms.", "run_times": ["r²SCAN and HSE06 on the channel's crystal in our DFT code (8 atoms): 41 s on 16 vCPUs (AMD EPYC).", "melt, quench and vibrations of the glass with PET-MAD, 6 runs (100 atoms): 2,197 to 2,716 s each on 4 vCPUs (AMD EPYC).", "r²SCAN relaxation of the glass in our DFT code, 6 runs (100 atoms): 167 to 1,066 s each on 16 vCPUs (AMD EPYC, Intel Xeon).", "levels of the glass in our DFT code, once with HSE06 and twice with dielectric-dependent PBE0, 6 runs (100 atoms): 274 to 711 s each on 16 vCPUs (AMD EPYC, Intel Xeon).", "melt and quench of the insulator on the channel with PET-MAD, 10 runs (216 atoms): 861 to 2,227 s each on 16 vCPUs (AMD EPYC, Intel Xeon).", "r²SCAN relaxation of the stack in our DFT code, 10 runs (216 atoms): 243 to 708 s each on 16 vCPUs (Intel Xeon)."]}